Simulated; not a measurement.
{"formula": "Na3Eu(PO4)2", "space_group": "C2/m", "property": "effective masses", "method": {"name": "r²SCAN without spin–orbit coupling or phonons, as the bare bands' conductivity masses, averaged over each edge's carriers at 300 K", "program": "The DFT code and BoltzTraP2 26.3.1"}, "notes": ["A carrier's mass is the harmonic mean over directions.", "The distance to the next band is the least at one k-point, among the states within 0.1 eV of the edge.", "The masses are averaged over magnetic domains.", "Spin–orbit coupling on its heavy atoms can change the masses markedly.", "The moments are held in their order, which a real crystal may have lost at 300 K. Another order, even of nearly the same energy, can halve or double a heavy mass.", "Values are capped at 50 mₑ. A heavier mass is only rough, and the interpolation's noise can make it far too light.", "The remaining notes are on the crystal's structure and ground state.", "r²SCAN puts Eu's filled 4f levels too high, which narrows the gap of a compound of divalent Eu or closes it, and its volume can be 5% too small. It also binds trivalent Eu too weakly, by about 0.6 eV for each Eu atom beyond its usual error, in our test against measurement.", "Beside the open 4f shell of trivalent Ce, Eu or Yb, the gap in r²SCAN usually opens at the 4f levels, and was 4 to 8 times too narrow in our tests on five oxides.", "r²SCAN can choose the wrong magnetic order, or give one to a crystal that really has none."], "caution": "Some of these results are doubtful; see the notes after them.", "values": {"electron_mass_mₑ": 27, "electron_masses_by_direction_mₑ": {"along a": 13, "along b": 30, "normal to the ab plane": "over 50"}, "electron_density_of_states_mass_mₑ": 17, "effective_density_of_conduction_states_at_300_K_per_cm3": 1.7e+21, "distance_to_the_next_conduction_band_of_its_spin_eV": 3.87, "hole_mass_mₑ": 6.8, "hole_masses_by_direction_mₑ": {"along a": 3.9, "along b": 5.9, "normal to the ab plane": "over 50"}, "hole_density_of_states_mass_mₑ": 8.5, "effective_density_of_valence_states_at_300_K_per_cm3": 6.3e+20, "distance_to_the_next_valence_band_of_its_spin_eV": 0.01}, "structure": {"cell": {"a": 8.905, "b": 5.688, "c": 6.839, "beta": 93.41}, "sites": [["Na", "2a", 0, 0, 0], ["Na", "4i", 0.3217, 0, 0.1824], ["Eu", "2c", 0, 0, 0.5], ["P", "4i", 0.3442, 0, 0.7109], ["O", "4i", 0.2218, 0, 0.8583], ["O", "4i", 0.2685, 0, 0.5033], ["O", "8j", 0.053, 0.2807, 0.2583]], "relaxed_in": "r²SCAN", "starting_structure": "a calculated one, made by putting other elements into a structure from the Materials Project or the Crystallography Open Database and relaxing it with the learned potential PET-OMat"}, "ground_state": {"method": "r²SCAN", "program": "dft", "energy_above_hull_meV_per_atom": 11, "magnetic_order": "antiferromagnetic", "kind_of_order_is_decided_in_this_method": false}, "notes_on_the_results": {"notes": ["Electrons: 13.2 mₑ along a, 30.3 along b and 710 normal to the ab plane, with a harmonic mean of 27.2. Their density-of-states mass, with all bands and valleys, is 16.5 mₑ. At the edge's own wavevector, the next band of its spin lies 3.93 eV higher. Among the states within 0.1 eV of the edge, that vertical distance falls to about 3.87 eV.", "Holes: 3.90 mₑ along a, 5.92 along b and 70 normal to the ab plane, with a harmonic mean of 6.82. Their density-of-states mass, with all bands and valleys, is 8.54 mₑ. At the edge's own wavevector, the next band of its spin lies 0.12 eV lower. Among the states within 0.1 eV of the edge, that vertical distance falls to about 0.01 eV.", "The gap of these bands, 0.61 eV, is well under HSE06's, 2.87, so their edges may be other states than the real ones, or have other shapes.", "The magnetic cell is twice as large as the crystal's primitive cell. That folds the bands, so the next band can be the same one, brought from another wavevector.", "The remaining notes are on the crystal's structure and ground state.", "The crystal lies 11 meV per atom above another structure of this formula, one built by analogy with a form of K₃EuP₂O₈, in space group P2_1.", "Its Eu has a moment of about 6 μB, which marks it as trivalent, or nearly so. The real trivalent ion has no moment in its ground state, since its orbital moment, which is left out here, cancels its spin. r²SCAN also puts its one empty majority-spin 4f level at or just above the Fermi level, which closes any real gap or makes it far too narrow.", "The magnetic order is undecided, since the lowest states are too close to rank with confidence.", "The gap depends on the order: in r²SCAN and on the same k-points, another state, with a net moment of 6.0 μB per formula unit, has a gap that is 0.19 eV narrower."], "on_the_method": {"known_error": "We have no test on magnets or on bands as narrow as its electrons' and holes', whose masses depend strongly on the functional, and whose real carriers often hop as small polarons."}}, "run_times": {"this_property": ["r²SCAN single point with band energies, 6 runs (28 atoms, 144 k-points, spin-polarised): from 18 s (bands at 1 k-point) to 93 s (bands at 82 k-points) on 16 vCPUs, summing to 5.8 min.", "BoltzTraP2, band interpolation and Boltzmann transport (28 atoms, 14 bands, 511 irreducible k-points): 8 s on 4 vCPUs (AMD EPYC).", "Together these used 94 vCPU-minutes."]}}